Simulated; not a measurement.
{"formula": "MgCdO2", "space_group": "R-3m", "property": "refractive index and optical absorption", "method": {"name": "r²SCAN by independent particles, moved to HSE06's gap, without excitons, local fields, phonons or spin–orbit coupling", "program": "dft", "known_error": "In our tests on 54 crystals with direct gaps over 1.2 eV, it missed the refractive index measured below the gap by 3% on average, while Abbe numbers were about a quarter too high, and absorption near the edge was often only half the measured."}, "notes": ["The onsets share the error of HSE06's gap. In our tests on 31 oxides and halides of Zn, Cd, Ga, In, Ge, Sn or Sb, HSE06's gap was nearly always narrower than the measured one, by 0.55 eV on average.", "The remaining notes are on the crystal's structure and ground state.", "The gap of an oxide of Zn, Cd, In or tetravalent Sn in r²SCAN is often half the real one."], "values": {"refractive_index_at_long_wavelengths": 1.98, "electronic_permittivity": 3.92, "refractive_index_at_589_nm": 2.03, "refractive_index_at_589_nm_by_polarisation": {"across c": 2.01, "along c": 2.09}, "birefringence_at_long_wavelengths": 0.073, "birefringence_at_589_nm": 0.084, "abbe_number": 22, "onset_of_direct_absorption_at_1_per_μm_eV": 3.52, "onset_above_band_gap_eV": 0.59, "onset_of_direct_absorption_at_10_per_μm_eV": 4.01, "direct_absorption_at_589_nm_per_μm": 0, "efficiency_of_an_ideal_solar_cell_0.5_μm_thick_by_direct_absorption_percent": 1.0}, "structure": {"cell": {"a": 3.139, "c": 15.717}, "sites": [["Mg", "3a", 0, 0, 0], ["Cd", "3b", 0, 0, 0.5], ["O", "6c", 0, 0, 0.2604]], "relaxed_in": "r²SCAN", "starting_structure": "a calculated one from the Open Quantum Materials Database"}, "ground_state": {"method": "r²SCAN", "program": "dft", "energy_above_hull_meV_per_atom": 59, "magnetic_order": "none"}, "notes_on_the_results": {"notes": ["Every transition is moved up by 0.91 eV, which makes the least direct gap 3.42 eV, as in HSE06. The band gap in HSE06 is 2.93 eV, and without phonons nothing is absorbed between the two.", "The transition across r²SCAN's least direct gap, at Γ, is forbidden or nearly so: its Kane energy 2|p|²/m is under 0.01 eV. The first transition at that point whose mean Kane energy is 1 eV or more lies 0.20 eV higher.", "The polarisations' onsets lie close together: their spread, from where one reaches 1 per μm to where all do, is 0.07 eV.", "Up to 10 eV, the mean ε₂, smoothed, has peaks of 2.6 at 6.3 eV and 2.9 at 7.9 eV.", "Sunlight (AM1.5G) offers 2.3 mA/cm² above the band gap of 2.93 eV, of which a film 500 nm thick on a mirror, with no reflection at its front, absorbs 0.4 by direct transitions. With only the radiative loss of a perfect absorber with that gap, a film's efficiency would be 1.0%. With so indirect a gap a real film also absorbs with a phonon's help, as silicon does, and could be far more efficient."]}, "run_times": {"this_property": ["HSE06 single point with band energies (4 atoms, 256 k-points, bands at 2 k-points): 4 s on 16 vCPUs (AMD EPYC).", "r²SCAN single point with independent-particle optics, 2 runs (4 atoms, 392 k-points): 2 s (1 k-point for the optics, 7 empty bands) and 10 s (12 empty bands) on 4 vCPUs (AMD EPYC).", "Together these used 1.9 vCPU-minutes."]}}